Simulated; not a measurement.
{"formula": "CuNbS3", "space_group": "Pnma", "property": "point defect", "of": {"defect": "N on S's site", "site": ["S", "4c", 0.277, 0.25, 0.3988]}, "method": {"name": "HSE06 supercell at one k-point, with the atoms held where r²SCAN left them after a search in PBEsol, and corrected for its size", "program": "VASP 6.6.1, with our DFT code for the band gap and the permittivities, and pydefect 0.10.1 for the correction"}, "notes": ["Charges from +1 to −1 were calculated, in a supercell of 60 atoms whose images lie 9.5 Å apart. There, at one mean-value k-point, away from Γ, VASP relaxed twelve defect structures with PBEsol, and then, with r²SCAN, the best at each charge that the defect held. A relaxation stops, often at its first step in the second functional, once it is predicted to gain under 4 meV more in the first or 8 meV in the second, and that gain is counted. One that runs out of steps may have up to 50 meV left. The size correction (after Kumagai and Oba) uses a static permittivity of 9 to 55 by axis, from our DFT code's perturbation theory with r²SCAN. That functional gives this crystal a direct gap of only 0.54 eV, so the permittivity is a rough one, from a coarse k-mesh that avoids the points of high symmetry. Of three sites it is on the one that is lowest at a charge of −1, by 0.37 and 0.67 eV in PBEsol. Its other charges were started only there, and on another site its levels may differ.", "Only the nearest neighbours are listed, so longer bonds may be left out.", "The remaining notes are on the crystal's structure and ground state.", "r²SCAN puts Cu's and Ag's filled d levels too high, so such a compound's gap is typically 0.6 to 1.1 eV too narrow, and can close."], "structure": {"cell": {"a": 9.542, "b": 3.512, "c": 11.926}, "sites": [["Cu", "4c", 0.2287, 0.25, 0.2132], ["Nb", "4c", 0.3944, 0.25, 0.8657], ["S", "4c", 0.277, 0.25, 0.3988], ["S", "4c", 0.4182, 0.25, 0.0986], ["S", "4c", 0.4157, 0.25, 0.6748]], "relaxed_in": "r²SCAN", "starting_structure": "a calculated one from the Open Quantum Materials Database"}, "values": {"host_band_gap_eV": 1.01, "stable_charges": [1, -1], "further_charges_may_be_stable": true, "transition_levels": [{"charges": "+1/-1", "above_valence_band_eV": 0.17, "below_conduction_band_eV": 0.84}]}, "ground_state": {"method": "r²SCAN", "program": "our DFT code", "energy_above_hull_meV_per_atom": 0, "magnetic_order": "none"}, "notes_on_the_results": {"notes": ["VASP then ran HSE06 on three of the defect's structures and on the perfect cell, with the atoms held. Those are the states that were stable in r²SCAN or might become so, and the hybrid hasn't tested any other charge. The valence-band top is the perfect cell's highest level, moved by r²SCAN's step from its k-point to the true top, and the gap of 1.0 eV is HSE06's by our DFT code.", "As the Fermi level rises through the gap, the defect's charge goes from +1 to −1. (+1/−1) lies 0.17 eV above the valence-band top and 0.84 eV below the conduction-band bottom. It takes more than one electron at once, but there the charge 0 lies 0.01 eV higher, so near that a negative U isn't shown.", "Counting from the valence-band top, the study from r²SCAN's energies, in the same gap, has (+1/−1) at 0.10 eV.", "At a charge of −1, it has 2 Nb at 1.94 Å and 1 Cu at 2.08 Å, where S had 1 Cu at 2.26 Å and 2 Nb at 2.43 Å, and lies 0.5 Å off the site. At a charge of +1, it has 1 S at 1.74 Å and 2 Nb at 1.98 Å, where S had 1 Cu at 2.26 Å and 2 Nb at 2.43 Å (of which 1 Cu is now 3.00 Å away), and lies 1.8 Å off the site, and one Cu atom has moved 0.8 Å away from the defect's site."], "on_the_method": {"known_error": "Only two deep acceptors' levels were checked, which were 0.06 and 0.13 eV deeper than measured."}}, "run_times": {"this_property": ["Our DFT code, r²SCAN single point (20 atoms, 24 k-points): 18 s on 4 vCPUs (Intel Xeon).", "Our DFT code, HSE06 single point with band energies (20 atoms, 48 k-points, bands at 3 k-points): 2.5 min on 32 vCPUs (Intel Xeon).", "Our DFT code, r²SCAN single point with band energies (20 atoms, 48 k-points, bands at 4 k-points): 21 s on 4 vCPUs (Intel Xeon).", "Our DFT code, r²SCAN DFPT permittivity and Born charges with their ground state (20 atoms, 24 k-points): 5.8 min on 16 vCPUs (Intel Xeon).", "Our DFT code, r²SCAN DFPT Γ-point phonons with their ground state (20 atoms, 24 k-points): 45 min on 16 vCPUs (Intel Xeon).", "pydefect, finite-size charge corrections, 13 runs: 2 to 4 s each on 4 vCPUs (AMD EPYC), summing to 31 s.", "Its runs, timed or not, include those on the perfect crystal, and the semilocal search for the defect's structures."]}}